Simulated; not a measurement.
{"formula": "Ba8Pd2PtIn", "space_group": "P2/m", "property": "Bader charges", "method": {"name": "r²SCAN, with Bader's analysis of the density", "program": "our DFT code", "known_error": "In our tests on over 100 crystals, our DFT code's and VASP's mean charges of an element differed by 0.01 e in the median, and by about 0.3 e at most, in perchlorates, where our DFT code's match a calculation with all the electrons."}, "notes": ["Sites are numbered by element in the order of the structure's list, and are given only where an element's atoms differ by 0.05 e or more.", "A Bader charge is not an oxidation state: in a salt it's usually smaller, and in an alloy it also counts how the atoms share the space.", "Our own script averages the atoms' charges, and gives any maximum of the density on a bond between two like atoms of a non-metal or metalloid to those atoms.", "Electrons between the atoms, as in an electride, count as an atom's unless the density has a maximum there.", "The values leave out spin–orbit coupling."], "values": {"mean_charges_e": {"Ba": 0.94, "Pd": -1.78, "Pt": -1.93, "In": -2.07}, "charges_of_unlike_sites_e": {"Ba1": 0.75, "Ba2": 1.06, "Ba3": 0.98}, "mean_basin_volumes_Å3": {"Ba": 43.6, "Pd": 51.1, "Pt": 48.6, "In": 79.2}}, "structure": {"cell": {"a": 7.646, "b": 9.844, "c": 7.69, "beta": 91.43}, "sites": [["Ba", "2m", 0.2116, 0, 0.8061], ["Ba", "2n", 0.1952, 0.5, 0.8265], ["Ba", "4o", 0.2872, 0.2253, 0.307], ["Pd", "2i", 0, 0.2438, 0], ["Pt", "1g", 0.5, 0, 0.5], ["In", "1h", 0.5, 0.5, 0.5]], "relaxed_in": "r²SCAN", "starting_structure": "a calculated one from the Alexandria database"}, "ground_state": {"method": "r²SCAN", "program": "our DFT code", "energy_above_hull_meV_per_atom": 69, "magnetic_order": "none"}, "run_times": {"this_property": ["Our DFT code, r²SCAN single point with Bader charges (12 atoms, 150 k-points): 24 s on 16 vCPUs (AMD EPYC)."]}}